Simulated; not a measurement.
{"step": "Si• + H₂ → Si–H + H", "site": "a dangling bond on Si, backed by three C", "place": "0.8 Å into the 4H-SiC from interface 1, the Si face, (0001), of 4H-SiC under SiO₂", "stack": "SiO₂ on the polar faces of 4H-SiC", "series": ["a molecule that passivates one dangling bond and frees an H atom (at H183, a dangling bond on Si, backed by three C) in a stack of SiO₂ on the polar faces of 4H-SiC, by the molecule", "the step X• + H₂ → X–H + H (X is the site's own atom), at the dangling bonds in a stack of SiO₂ on the polar faces of 4H-SiC"], "model": "The clean cell has 282 atoms and is 11.1 × 11.1 Å in the plane. It repeats 15 Å of 4H-SiC and 11 Å of amorphous SiO₂, with no vacuum. In the plane the 4H-SiC has r²SCAN's lattice constant (a = 3.078 Å). The film is one small, fully bonded network of about 2.2 g/cm³, which stands in for the glass. Interface 1 has 11 Si–O bonds to the film, with one C adatom on three Si. Interface 2 has eight C–Si and three C–O bonds to the film. The cell is one of 48 networks that were annealed by switching bonds under a model of springs, with eight H atoms on chosen sorts of site. The learned potential PET-MAD relaxed the lowest, and r²SCAN chose among eight for a low energy, a clean gap, a small field in the channel and a usual density. The cell was aged until 47 anneals and pushes with PET-MAD proposed nothing that r²SCAN put 0.01 eV lower. r²SCAN then relaxed its atoms and its period. A real interface has many local structures, and this is only one.", "method": "Plane-wave PAW DFT in our DFT code, with waves that fade out about a cutoff of 510 eV and end at 561, the one k-point (¼, ¼, ¼) and 0.01 eV of Gaussian smearing. A model of springs sketched routes for this step, with its possible partners and the sides from which they meet. PET-MAD and another learned potential followed those, and proposed 3 routes. The meta-GGA r²SCAN took a single point at each one's top, and relaxed the ends of each, with all atoms free in a fixed lattice. It ran a climbing-image nudged elastic band of five inner images on 1 of them. The screened hybrid HSE06 then relaxed that route's ends and band again. The values in the double range-separated hybrid HISS and the long-range corrected hybrid LC-ωPBE are single points on HSE06's structures. The values in r²SCAN+rVV10 and the GGA RPBE are single points on r²SCAN's structures. The periodic images of each stage's fitted dipole are removed by this study's own model of layered dielectrics. Every functional's start, top and end were solved with a search for lower electronic states. This is one step at one site of one model, and another mechanism can be lower. The energies have no vibrations, tunnelling or temperature.", "known_errors": "Against 10 measured activation energies of H₂'s reaction with dangling bonds and of the H's loss, with zero-point terms, HSE06 was 0.35 eV off on average (16% of their size). That missed our marks, but beat predicting no change between like cases. The others' mean misses were: HISS 0.36 eV (17%), r²SCAN 0.39 eV (18%). At the Si and Ge of a channel, its barriers counted from H₂ in the gas were on average 0.33 eV too low (21%), and its energies to free an H atom 0.48 eV too high (18%). Some of the measured barriers count from H₂ dissolved in the oxide, which could move that first error by 0.1 eV (6%) either way. Those are all in Si, SiGe, SiC or SiO₂, and no other material's, passivant's or step's energy was checked. In 162 cases drawn at random, a wider search from another seed found a top over 0.1 eV lower in r²SCAN for 11, by up to 1.05 eV (65% of its barrier). In 124 cases, VASP's r²SCAN barrier on the same structures differed by 0.01 eV on average (0.9%). A site alone was relaxed once from the clean stack's structure, with no search for lower forms. ", "notes": ["In HSE06 and r²SCAN the H that is given off ends bonded to Si178, and not as a free atom."], "conventions": "The reaction energy is the end's less the start's. Each is this route's own local minimum, with the reactants or the products side by side, and their lowest form can lie well under it. Atoms keep their numbers in the clean stack, but for added ones and the site's own H, which follow those, and z runs across the layers. Each near atom is given in one periodic image, so a bond may cross the cell's edge. An IAO charge is an atom's charge in our DFT code's intrinsic atomic orbitals.", "bonds_in_HSE06": {"broken": ["Si178–C181", "H283–H284"], "formed": ["Si171–H283", "Si178–H284"]}, "barrier_eV": {"HSE06": 0.92, "HISS": 1.04, "LC-ωPBE": 1.07, "r²SCAN": 0.87, "r²SCAN+rVV10": 0.87, "RPBE": 0.88}, "reverse_barrier_eV": {"HSE06": 2.06, "HISS": 2.45, "LC-ωPBE": 2.48, "r²SCAN": 2.08, "r²SCAN+rVV10": 2.06, "RPBE": 1.67}, "reaction_energy_eV": {"HSE06": -1.15, "HISS": -1.41, "LC-ωPBE": -1.42, "r²SCAN": -1.21, "r²SCAN+rVV10": -1.19, "RPBE": -0.79}, "eV over the neutral dangling bond alone and H₂ in the gas": {"start": {"HSE06": 0.12, "HISS": 0.08, "LC-ωPBE": 0.11, "r²SCAN": 0.06, "r²SCAN+rVV10": -0.05, "RPBE": 0.34}, "top": {"HSE06": 1.03, "HISS": 1.12, "LC-ωPBE": 1.18, "r²SCAN": 0.93, "r²SCAN+rVV10": 0.82, "RPBE": 1.22}, "end": {"HSE06": -1.03, "HISS": -1.33, "LC-ωPBE": -1.3, "r²SCAN": -1.15, "r²SCAN+rVV10": -1.24, "RPBE": -0.45}}, "eV over the neutral passivated site alone and a free H atom": {"start": {"HSE06": -0.8, "HISS": -0.74, "LC-ωPBE": -0.69, "r²SCAN": -0.97, "r²SCAN+rVV10": -1.04, "RPBE": -0.87}, "top": {"HSE06": 0.12, "HISS": 0.3, "LC-ωPBE": 0.37, "r²SCAN": -0.1, "r²SCAN+rVV10": -0.18, "RPBE": 0.01}, "end": {"HSE06": -1.94, "HISS": -2.15, "LC-ωPBE": -2.11, "r²SCAN": -2.18, "r²SCAN+rVV10": -2.23, "RPBE": -1.66}}, "reaction_energy_between_the_separated_parts_eV": {"HSE06": 0.91, "HISS": 0.81, "LC-ωPBE": 0.81, "r²SCAN": 1.03, "r²SCAN+rVV10": 1.0, "RPBE": 1.21}, "agreement_of_the_functionals": {"spread_of_the_barrier": "0.20 eV, or 22% of HSE06's barrier", "all_give_the_reaction_energy_one_sign": true}, "paths": {"HSE06": {"distance_along_it_angstrom": [0.0, 0.53, 1.21, 1.89, 2.5, 3.49, 4.49], "uncorrected_energy_eV": [0.0, 0.03, 0.17, 0.47, 0.92, -0.61, -1.15], "lengths_angstrom": {"Si171–H283": [3.32, 2.92, 2.46, 2.05, 1.59, 1.46, 1.46], "Si178–C181": [2.0, 2.0, 2.0, 2.01, 2.05, 2.71, 3.0], "Si178–H284": [3.12, 2.87, 2.59, 2.34, 1.92, 1.5, 1.48], "H283–H284": [0.74, 0.74, 0.75, 0.77, 1.18, 2.24, 3.02]}}, "r²SCAN": {"distance_along_it_angstrom": [0.0, 0.07, 1.25, 1.94, 2.47, 3.36, 4.41], "uncorrected_energy_eV": [0.0, 0.0, 0.18, 0.5, 0.87, -0.56, -1.21], "lengths_angstrom": {"Si171–H283": [3.29, 3.25, 2.44, 2.02, 1.63, 1.47, 1.46], "Si178–C181": [2.01, 2.01, 2.01, 2.03, 2.09, 2.67, 3.02], "Si178–H284": [3.1, 3.12, 2.56, 2.27, 1.86, 1.5, 1.48], "H283–H284": [0.74, 0.74, 0.75, 0.78, 1.13, 2.14, 3.02]}}}, "hydrogen's_vibrations_in_r²SCAN": {"moving_atoms_with_all_others_held": ["H283", "H284"], "harmonic_modes_per_cm": {"start": [233, 269, 318, 382, 448, 4405], "top": ["1259i", 550, 700, 1018, 1036, 1589], "end": [766, 787, 796, 853, 2171, 2358], "H₂ in the gas": [4437]}, "zero_point_energy_to_add_eV": {"barrier": {"H": -0.072, "D": -0.051}, "top_over_H₂_in_the_gas": {"H": 0.03, "D": 0.02}, "reverse_barrier": {"H": -0.176, "D": -0.124}, "reaction_energy": {"H": 0.104, "D": 0.073}}}, "rates": {"about": "Estimates as (kT/h) exp(−barrier/kT), with any zero-point term above, and with no entropy or tunnelling. They are for atoms that already lie as at that end, so the supply of a reactant isn't in them. A barrier under 0.15 eV has none, nor has a path with no top between its ends, or an end that is held or that lies over a dip. The isotope ratio is from the harmonic partition functions of the modes above. An error of 0.1 eV is a factor of 18 at 125 °C, and of 6 at 400 °C.", "forward at 125 °C": {"log10_per_second": {"HSE06": 2.2, "HISS": 0.7, "LC-ωPBE": 0.3, "r²SCAN": 2.8, "r²SCAN+rVV10": 2.8, "RPBE": 2.7}, "spread_in_decades": 2.5, "rate_over_that_with_D_for_every_moving_H": 3.6}, "forward at 400 °C": {"log10_per_second": {"HSE06": 6.8, "HISS": 5.9, "LC-ωPBE": 5.7, "r²SCAN": 7.2, "r²SCAN+rVV10": 7.2, "RPBE": 7.1}, "spread_in_decades": 1.5, "rate_over_that_with_D_for_every_moving_H": 2.6}, "reverse at 125 °C": {"log10_per_second": {"HSE06": -10.9, "HISS": -15.9, "LC-ωPBE": -16.2, "r²SCAN": -11.2, "r²SCAN+rVV10": -10.9, "RPBE": -6.0}, "spread_in_decades": 10.2, "rate_over_that_with_D_for_every_moving_H": 4.4}, "reverse at 400 °C": {"log10_per_second": {"HSE06": -1.0, "HISS": -3.9, "LC-ωPBE": -4.1, "r²SCAN": -1.1, "r²SCAN+rVV10": -1.0, "RPBE": 2.0}, "spread_in_decades": 6.1, "rate_over_that_with_D_for_every_moving_H": 2.4}}, "electrons_in_HSE06": {"gap of 4H-SiC, eV": 3.13, "start": {"iao_charges": {"H283": 0.02, "H284": -0.01, "Si171": 0.75}, "hirshfeld_spins": {"Si171": 0.55}, "localised orbitals over the valence edge of 4H-SiC": [{"eV": 1.21, "spin": "up", "filling": 1.0, "largest_shares": {"Si171": 0.47, "C153": 0.07}}, {"eV": 3.45, "spin": "down", "filling": 0.0, "largest_shares": {"Si171": 0.35}}]}, "top": {"iao_charges": {"H283": -0.05, "H284": -0.01, "Si171": 0.92}, "hirshfeld_spins": {"H284": 0.26, "Si171": 0.17, "C181": 0.11, "Si178": 0.09}, "localised orbitals over the valence edge of 4H-SiC": [{"eV": 0.43, "spin": "up", "filling": 1.0, "largest_shares": {"H284": 0.22, "H283": 0.12, "C181": 0.11, "C160": 0.09}}, {"eV": 2.15, "spin": "down", "filling": 0.0, "largest_shares": {"H284": 0.28, "H283": 0.11, "Si171": 0.1, "C181": 0.09}}]}, "end": {"iao_charges": {"H283": -0.11, "H284": -0.1, "Si171": 0.91}, "hirshfeld_spins": {"C181": 0.64}, "localised orbitals over the valence edge of 4H-SiC": [{"eV": 0.23, "spin": "up", "filling": 1.0, "largest_shares": {"C181": 0.52}}, {"eV": 3.21, "spin": "down", "filling": 0.0, "largest_shares": {"C181": 0.39, "Si175": 0.07, "Si176": 0.06}}]}}, "ends_in_HSE06": {"start": [{"atom": "H283", "bonds_angstrom": {"H284": 0.744}}, {"atom": "H284", "bonds_angstrom": {"H283": 0.744}}, {"atom": "Si171", "bonds_angstrom": {"C156": 1.887, "C153": 1.895, "C155": 1.899}, "bond_angles_degrees": [109.7, 112.0, 112.6]}], "end": [{"atom": "H283", "bonds_angstrom": {"Si171": 1.458}}, {"atom": "H284", "bonds_angstrom": {"Si178": 1.483}}, {"atom": "Si171", "bonds_angstrom": {"H283": 1.458, "C153": 1.867, "C156": 1.87, "C155": 1.899}, "bond_angles_degrees": [103.2, 108.3, 110.0, 110.9, 111.5, 112.7]}]}, "near_atoms_in_HSE06_angstrom": {"start": {"H284": [-0.44, -0.2, 1.47], "H283": [-0.37, 0.5, 1.24], "Si178": [-1.0, -0.94, -1.5], "C153": [-0.37, 0.8, -2.03], "Si171": [1.36, 1.33, -1.46], "O226": [1.91, -1.28, 0.29], "O277": [-1.66, 2.23, 0.13], "C152": [0.47, -2.1, -1.95], "C181": [-2.48, -1.34, -0.23], "Si211": [2.28, -0.56, 1.7], "Si168": [2.16, -1.54, -1.33], "O264": [2.28, 1.06, 1.58], "H182": [-2.51, -1.3, 0.85], "Si179": [-1.59, 2.09, -1.5], "C155": [2.71, 0.12, -2.01], "O281": [1.42, -1.08, 2.96], "C160": [-2.45, -1.39, -2.54], "C156": [1.79, 3.07, -2.06], "O247": [-2.29, 0.76, 3.37], "Si138": [-0.34, 0.83, -3.94], "Si220": [2.95, 2.53, 1.72], "O241": [3.24, 3.27, 0.29], "Si172": [0.52, 4.32, -1.47], "Si140": [2.68, 0.11, -3.91], "Si174": [3.47, 3.5, -1.33], "Si141": [1.81, 3.07, -3.93]}, "top, those over 0.1 Å from the start": {"H284": [0.0, 0.0, 0.0], "H283": [0.78, 0.89, -0.05], "Si178": [-0.97, -0.88, -1.41], "C153": [-0.41, 0.84, -2.15], "O226": [2.02, -1.35, 0.32]}, "end, those over 0.1 Å from the start": {"H284": [-0.88, -0.82, -0.05], "H283": [1.16, 1.41, -0.05], "Si178": [-0.77, -0.85, -1.53], "C153": [-0.33, 0.87, -2.14], "C181": [-3.31, -1.55, -0.09], "O264": [2.3, 1.03, 1.7], "H182": [-3.26, -1.51, 0.99], "C160": [-2.37, -1.35, -2.33]}}, "run_times": ["r²SCAN relaxation in our DFT code (282 atoms): 48 s on 16 vCPUs (AMD EPYC).", "r²SCAN single point with a search for lower states in our DFT code, 5 runs (281 to 283 atoms): 100 to 154 s each on 16 vCPUs (AMD EPYC).", "sketches of the reaction's routes from a model of springs: 3 s on 2 vCPUs (AMD EPYC).", "searches for saddles and their ends with a learned potential, and not DFT (283 atoms): 116 s on one shared H100.", "r²SCAN single point in our DFT code, 3 runs (283 atoms): 52 to 53 s each on 16 vCPUs (AMD EPYC).", "r²SCAN relaxation of a reaction's end in our DFT code, 7 runs (281 to 283 atoms): 93 to 146 s each on 16 vCPUs (AMD EPYC).", "search of the reaction's routes with the learned potential PET-MAD (283 atoms): 898 s on 16 vCPUs (AMD EPYC).", "r²SCAN elastic band in our DFT code (283 atoms): 1,596 s on 16 vCPUs (AMD EPYC).", "HSE06 relaxation in our DFT code (282 atoms): 221 s on 16 vCPUs (AMD EPYC).", "HSE06 single point with a search for lower states in our DFT code, 2 runs (281 to 282 atoms): 29 to 33 s each on one H200.", "HSE06 relaxation of a reaction's end in our DFT code, 3 runs (281 to 283 atoms): 336 to 549 s each on 16 vCPUs (AMD EPYC).", "HSE06 elastic band in our DFT code (283 atoms): 180 s on one H200.", "HSE06 single point with a search for lower states in our DFT code, 3 runs (283 atoms): 409 to 714 s each on 32 vCPUs (AMD EPYC).", "HISS single point with a search for lower states in our DFT code, 3 runs (283 atoms): 428 to 557 s each on 32 vCPUs (AMD EPYC).", "HISS single point with a search for lower states in our DFT code, 2 runs (281 to 282 atoms): 45 to 53 s each on one H200.", "RPBE single point with a search for lower states in our DFT code, 5 runs (281 to 283 atoms): 85 to 126 s each on 16 vCPUs (AMD EPYC).", "r²SCAN+rVV10 single point with a search for lower states in our DFT code, 5 runs (281 to 283 atoms): 80 to 146 s each on 16 vCPUs (AMD EPYC).", "LC-ωPBE single point with a search for lower states in our DFT code, 3 runs (283 atoms): 1,188 to 4,736 s each on 32 vCPUs (AMD EPYC, Intel Xeon).", "LC-ωPBE single point with a search for lower states in our DFT code, 2 runs (281 to 282 atoms): 66 to 68 s each on one H200.", "r²SCAN displacements of hydrogen in our DFT code, 3 runs (283 atoms): 370 to 480 s each on 16 vCPUs (AMD EPYC)."]}